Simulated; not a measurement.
{"formula": "MgZnS2", "space_group": "P3m1", "property": "spontaneous polarisation and its reversal", "method": {"name": "r²SCAN, by the Berry phase along a path from a relaxed non-polar structure, at 0 K", "program": "The DFT code, with our own scripts for that structure, the path, the branch and the barrier", "known_error": "In our tests on 22 ferroelectric phases, the polarisation at 0 K was typically 28% from the one measured at finite temperature and usually too high, by half or more in all five with barriers under 5 meV per atom. At worst it was 6.6 times the measured one in SrBi₂Ta₂O₉ and 3.5 times in Sn₂P₂S₆, or 1.9 and 2.3 times other published values, which we took up only after seeing those misses. No measurement tests the barrier or the field."}, "notes": ["The polarisation is the change from the reference, a non-polar structure halfway to the reversed crystal, on the one branch that the Berry phase follows over 6 points of a path from there to the crystal, which are interpolated and not relaxed. It is the charge that this route carries, and one that moves other atoms, or turns whole molecules, can give another size or the opposite sign.", "The reference was relaxed with its symmetry held, and is given with its own axes, origin and order of sites.", "The shifts of the crystal's sites run from the reference to the crystal, and are measured from the mean of the S atoms.", "The reference is the top of the path. Another route could be easier.", "The ideal field comes from the path's steepest slope of the energy against the polarisation, with the whole crystal turning over at once. Real crystals switch at far lower fields, by moving the walls between domains, if they don't break down first.", "Of two far references that were found, DFT was given only the one that a learned potential, PET-OMat, chose after relaxing each itself. No value here is the potential's.", "References were sought only in the crystal's primitive cell. An antipolar order that needs a larger cell wasn't tried, and could lie far lower, even below the crystal.", "The remaining notes are on the crystal's structure and ground state.", "The gap in r²SCAN is typically 20 to 30% too narrow, by our tests."], "caution": "Some of these results are doubtful; see the notes after them.", "structure": {"cell": {"a": 3.91, "c": 6.384}, "sites": [["Mg", "1a", 0, 0, 0], ["Zn", "1b", "1/3", "2/3", 0.498], ["S", "1a", 0, 0, 0.6145], ["S", "1b", "1/3", "2/3", 0.132]], "relaxed_in": "r²SCAN", "starting_structure": "a calculated one from the Open Quantum Materials Database"}, "values": {"spontaneous_polarisation_μC_per_cm2": 59.8, "switching_barrier_upper_bound_meV_per_atom": 117, "polar_well_depth_upper_bound_meV_per_atom": 117, "ideal_switching_field_upper_bound_MV_per_cm": 31.4, "its_components_along_the_axes_μC_per_cm2": {"c": -59.8}, "quanta_between_branches_μC_per_cm2": {"c": 121}, "shifts_along_the_polarisation_Å": {"Mg": 0.79, "Zn": 0.8, "S1": 0.06, "S2": -0.06}, "reference_band_gap_eV": 1.52, "reference_energy_above_the_crystal_meV_per_atom": 117, "reference_structure": {"space_group": "P-6m2", "cell": {"a": 4.145, "c": 5.429}, "sites": [["Mg", "1a", 0, 0, 0], ["Zn", "1d", "1/3", "2/3", 0.5], ["S", "1b", 0, 0, 0.5], ["S", "1c", "1/3", "2/3", 0]]}}, "ground_state": {"method": "r²SCAN", "program": "dft", "energy_above_hull_meV_per_atom": 32, "magnetic_order": "none"}, "notes_on_the_results": {"notes": ["The path has a gap at every point that was calculated.", "The search went on to far references, which take a large shear, or a shift of over 1.2 Å for some atom or 0.56 Å as a root mean square. Their paths' values are printed only for comparison, since a real crystal may well not switch by so long a route.", "A far one, in space group P4/mmm, lies 134 meV per atom above the crystal. Its unrelaxed path's barrier is 201 meV per atom, and it carries 59.8 μC/cm²."]}, "run_times": {"this_property": ["r²SCAN relaxation, 4 runs (4 atoms): from 8 s (144 k-points, 8 steps) to 11 s (108 k-points, 10 steps) on 4 vCPUs (AMD EPYC), summing to 36 s.", "r²SCAN single point, 2 runs (4 atoms): 6 s (500 k-points) and 7 s (567 k-points) on 4 vCPUs (AMD EPYC).", "r²SCAN single point with band energies, 4 runs (4 atoms): from 6 s (180 k-points, bands at 12 k-points) to 7 s (360 k-points, bands at 186 k-points) on 4 vCPUs (AMD EPYC), summing to 26 s.", "r²SCAN single point with Berry-phase polarisation, 16 runs (4 atoms): from 6 s (486 k-points) to 45 s (1,960 k-points) on 4 vCPUs (AMD EPYC), summing to 5.8 min.", "The learned potential PET-OMat, screening of polarisation-switching paths (4 atoms, 2 paths): 14 s on 4 vCPUs (AMD EPYC).", "Together these used 29 vCPU-minutes."]}}